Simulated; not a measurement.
{"formula": "Cu2ZnSiSe4", "space_group": "I-4", "property": "band gap under pressure", "method": {"name": "r²SCAN, from cells of slightly less and more volume with the shape and atoms relaxed, at 0 K", "program": "dft", "known_error": "In our tests of r²SCAN on nine mostly stiff crystals without moments, the gap's dE/d ln V was on average 1.0 eV from the measured one and its dE/dP 7 meV per GPa, though a soft crystal's error per GPa can be many times that."}, "notes": ["The remaining notes are on the crystal's structure and ground state.", "r²SCAN puts Cu's and Ag's filled d levels too high, so such a compound's gap is typically 0.6 to 1.1 eV too narrow, and can close."], "values": {"gap_slope_with_pressure_meV_per_GPa": 67.0, "gap_slope_with_log_volume_eV": -4.78, "least_direct_gap_slope_with_log_volume_eV": -4.78, "hydrostatic_bulk_modulus_GPa": 71.3}, "structure": {"cell": {"a": 5.56, "c": 10.938}, "sites": [["Cu", "2a", 0, 0, 0], ["Cu", "2c", 0, 0.5, 0.25], ["Zn", "2b", 0, 0, 0.5], ["Si", "2d", 0, 0.5, 0.75], ["Se", "8g", 0.2368, 0.2553, 0.8709]], "relaxed_in": "r²SCAN", "starting_structure": "a calculated one from the Materials Project"}, "ground_state": {"method": "r²SCAN", "program": "dft", "energy_above_hull_meV_per_atom": 0, "band_gap_eV": 1.12, "magnetic_order": "none"}, "notes_on_the_results": {"notes": ["With 2% less and more volume (steps of 0.02 in ln V), and the shape and atoms relaxed, the pressure changes by +1.50 and −1.36 GPa, which is a bulk modulus of 71.3 GPa. Each 1% of volume changes a by 0.34% and c by 0.31%.", "The r²SCAN gap changes by +97 meV when squeezed and by −94 meV when stretched, so dE/d ln V is −4.78 eV and dE/dP is 67.0 meV per GPa.", "The gap stays direct, so the least direct gap has nearly the same slope."]}, "run_times": {"this_property": ["r²SCAN relaxation in a fixed cell, 5 runs (8 atoms, 245 k-points): from 9 s to 14 s (both of those: 2 steps) on 16 vCPUs (AMD EPYC), summing to 57 s.", "r²SCAN single point with band energies, 3 runs (8 atoms, 4×4×4 k-mesh, bands at 24 k-points): 8 s each on 4 vCPUs (AMD EPYC), summing to 24 s.", "Together these used 17 vCPU-minutes."]}}